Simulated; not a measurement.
{"formula": "BeCN2", "space_group": "I-42d", "property": "Seebeck coefficient against doping and temperature", "of": {"carriers": "holes"}, "method": {"name": "Boltzmann equation at a constant relaxation time, on HSE06's bands with spin–orbit coupling, as our own script fitted them to its levels and r²SCAN's", "program": "The DFT code and BoltzTraP2 26.3.1"}, "notes": ["BoltzTraP2 interpolated the bands from 155 k-points that symmetry leaves distinct, and misses further points near the edges by about 1 meV.", "Each mass is that of one parabolic band with as many holes and the same conductivity or Seebeck coefficient.", "The values without an axis are for grains of all orientations side by side.", "While one sign of carrier conducts, the coefficient depends on how the relaxation time changes with energy, and not on its length. The second set of values has scattering in proportion to the density of states, which in doped crystals missed measurements by more, nearly always falling short, and sometimes had the wrong sign.", "Doping only moves the Fermi level in the static crystal's bands, which is crude at 10²¹ per cm³. Phonon drag and polarons are left out, and whether the crystal can be so doped or so heated isn't calculated.", "The remaining notes are on the crystal's structure and ground state.", "The gap in r²SCAN is typically 20 to 30% too narrow, by our tests."], "caution": "Some of these results are doubtful; see the notes after them.", "structure": {"cell": {"a": 7.723, "c": 5.052}, "sites": [["Be", "8d", 0.0525, 0.25, 0.125], ["C", "8d", 0.5625, 0.25, 0.125], ["N", "16e", 0.0708, 0.6977, 0.3977]], "relaxed_in": "r²SCAN", "starting_structure": "a guess, made by putting other elements into another crystal's structure, and relaxing or resizing it with learned potentials"}, "values": {"net_doping_per_cm3": [1e+18, 1e+19, 1e+20, 1e+21], "seebeck_coefficient_microvolt_per_K": {"300 K": [695, 496, 299, 113], "600 K": [771, 572, 375, 184], "900 K": [814, 616, 418, 223]}, "seebeck_coefficient_with_scattering_by_density_of_states_microvolt_per_K": {"300 K": [671, 472, 275, 88], "600 K": [740, 542, 344, 154], "900 K": [787, 589, 391, 199]}, "seebeck_coefficient_by_axis_microvolt_per_K": {"a": {"300 K": [710, 512, 313, 117], "600 K": [770, 572, 373, 177], "900 K": [804, 606, 407, 210]}, "c": {"300 K": [689, 491, 293, 111], "600 K": [771, 573, 375, 187], "900 K": [818, 620, 422, 228]}}, "conductivity_over_relaxation_time_1e18_per_ohm_m_s": {"300 K": [0.016, 0.16, 1.6, 15], "600 K": [0.014, 0.14, 1.4, 14], "900 K": [0.013, 0.13, 1.3, 13]}, "conductivity_over_relaxation_time_by_axis_1e18_per_ohm_m_s": {"a": {"300 K": [0.0063, 0.064, 0.64, 6.6], "600 K": [0.0061, 0.061, 0.61, 5.9], "900 K": [0.0055, 0.055, 0.55, 5.2]}, "c": {"300 K": [0.035, 0.35, 3.5, 31], "600 K": [0.031, 0.31, 3.1, 29], "900 K": [0.029, 0.29, 2.9, 28]}}, "fermi_level_below_the_valence_band_top_eV": {"300 K": [-0.15, -0.09, -0.03, 0.06], "600 K": [-0.35, -0.23, -0.11, 0.03], "900 K": [-0.57, -0.39, -0.21, -0.02]}, "conductivity_mass_in_electron_masses": {"300 K": [1.8, 1.8, 1.8, 1.9], "600 K": [2.0, 2.0, 2.0, 2.1], "900 K": [2.1, 2.1, 2.1, 2.2]}, "seebeck_mass_in_electron_masses": {"300 K": [4.8, 4.7, 4.7, 4.2], "600 K": [4.3, 4.3, 4.3, 4.2], "900 K": [4.0, 4.0, 4.0, 3.9]}, "highest_power_factor_over_relaxation_time_1e10_W_per_m_K2_s": {"300 K": 21, "600 K": 46, "900 K": 64}, "doping_at_that_power_factor_per_cm3": {"300 K": 5e+20, "600 K": 1e+21, "900 K": 1e+21}, "seebeck_coefficient_at_that_power_factor_microvolt_per_K": {"300 K": 164, "600 K": 184, "900 K": 223}, "gap_of_these_bands_eV": 5.8}, "ground_state": {"method": "r²SCAN", "program": "dft", "energy_above_hull_meV_per_atom": 61, "magnetic_order": "none"}, "notes_on_the_results": {"notes": ["The bands are r²SCAN's, corrected by a fit to HSE06's own levels at 50 k-points. Near the edges the fit misses a point that is left out of it by about 4 meV, on average.", "The bands have a gap of 5.80 eV, against a gap of 4.89 eV in r²SCAN with spin–orbit coupling.", "Within 0.3 eV of their top, the valence bands have maxima at a point near k = (0.06, 0.05, 0.42) (2 valleys, with one spin), at a point near k = (0, 0, 0.4) (2 valleys, with one spin), at the zone-boundary point k = (0.5, 0, 0.5) (4 valleys, 0.10 eV lower) and at a point near k = (0, 0, 0.52) (2 valleys, 0.23 eV lower). Here k is in the reciprocal axes of the conventional cell. Valleys with a barrier of under 15 meV between them count as one. Where the coupling parts the spins, a valley that is named for a point may lie beside it.", "The highest power factor is sought among the dopings of 10¹⁷ to 10²¹ per cm³ that give the coefficient the carriers' own sign, and leave the Fermi level within 0.5 eV of the gap. At 600 and 900 K it is still rising at one of those limits.", "The remaining notes are on the crystal's structure and ground state.", "The crystal lies 61 meV per atom above another structure of this formula, one from our own calculations in space group Cmc2_1."], "on_the_method": {"known_error": "In our only tests with gaps over 1 eV in r²SCAN, on three oxides and TiCoSb, whose gaps reach 2.2 eV, it fell short of all 14 measured coefficients, typically by a third."}}, "run_times": {"this_property": ["r²SCAN+SOC single point with band energies, 5 runs (16 atoms, 81 k-points): from 7 s (bands at 9 k-points) to 27 s (bands at 118 k-points) on 16 vCPUs (AMD EPYC), summing to 63 s.", "Gaussian-process model of a hybrid's correction to the bands, 3 runs: 1 to 2 s each on 4 vCPUs, summing to 5 s.", "HSE06+SOC single point with band energies, 2 runs (16 atoms, 45 k-points, light settings): 2.5 min (bands at 23 k-points) and 3.2 min (bands at 18 k-points) on 16 vCPUs.", "BoltzTraP2, band interpolation and Boltzmann transport (16 atoms, 20 bands, 155 irreducible k-points): 10 s on 4 vCPUs (Intel Xeon).", "BoltzTraP2, band interpolation and search for valleys (16 atoms, 20 bands, 155 irreducible k-points): 3 s on 4 vCPUs (Intel Xeon).", "Together these used 1.8 vCPU-hours."]}}